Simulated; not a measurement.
{"formula": "NaBa4B3N6", "space_group": "Im-3m", "property": "Seebeck coefficient against doping and temperature", "of": {"carriers": "holes"}, "method": {"name": "Boltzmann equation at a constant relaxation time, on r²SCAN's bands with spin–orbit coupling", "program": "The DFT code and BoltzTraP2 26.3.1", "known_error": "In our only tests with gaps over 1 eV in r²SCAN, on three oxides and TiCoSb, whose gaps reach 2.2 eV, it fell short of all 14 measured coefficients, typically by a third."}, "notes": ["BoltzTraP2 interpolated the bands from 72 k-points that symmetry leaves distinct, and misses further points near the edges by about 1 meV.", "Each mass is that of one parabolic band with as many holes and the same conductivity or Seebeck coefficient.", "While one sign of carrier conducts, the coefficient depends on how the relaxation time changes with energy, and not on its length. The second set of values has scattering in proportion to the density of states, which in doped crystals missed measurements by more, nearly always falling short, and sometimes had the wrong sign.", "Doping only moves the Fermi level in the static crystal's bands, which is crude at 10²¹ per cm³. Phonon drag and polarons are left out, and whether the crystal can be so doped or so heated isn't calculated.", "The remaining notes are on the crystal's structure and ground state.", "The gap in r²SCAN is typically 20 to 30% too narrow, by our tests."], "caution": "Some of these results are doubtful; see the notes after them.", "values": {"net_doping_per_cm3": [1e+18, 1e+19, 1e+20, 1e+21], "seebeck_coefficient_microvolt_per_K": {"300 K": [578, 382, 202, 104], "600 K": [725, 528, 336, 178], "900 K": [801, 603, 407, 223]}, "seebeck_coefficient_with_scattering_by_density_of_states_microvolt_per_K": {"300 K": [499, 303, 125, 28], "600 K": [612, 414, 224, 86], "900 K": [692, 494, 300, 138]}, "conductivity_over_relaxation_time_1e18_per_ohm_m_s": {"300 K": [0.024, 0.24, 2.3, 20], "600 K": [0.021, 0.21, 2.1, 20], "900 K": [0.019, 0.19, 1.9, 19]}, "fermi_level_below_the_valence_band_top_eV": {"300 K": [-0.11, -0.04, 0.03, 0.15], "600 K": [-0.28, -0.16, -0.04, 0.11], "900 K": [-0.49, -0.31, -0.13, 0.07]}, "conductivity_mass_in_electron_masses": {"300 K": [1.2, 1.2, 1.2, 1.4], "600 K": [1.3, 1.3, 1.4, 1.4], "900 K": [1.4, 1.4, 1.5, 1.5]}, "seebeck_mass_in_electron_masses": {"300 K": [1.9, 1.9, 2.1, 3.8], "600 K": [3.0, 3.0, 3.2, 4.0], "900 K": [3.6, 3.6, 3.7, 3.9]}, "highest_power_factor_over_relaxation_time_1e10_W_per_m_K2_s": {"300 K": 22, "600 K": 62, "900 K": 93}, "doping_at_that_power_factor_per_cm3": {"300 K": 1e+21, "600 K": 1e+21, "900 K": 1e+21}, "seebeck_coefficient_at_that_power_factor_microvolt_per_K": {"300 K": 104, "600 K": 178, "900 K": 223}, "gap_of_these_bands_eV": 2.51}, "structure": {"cell": {"a": 7.913}, "sites": [["Na", "2a", 0, 0, 0], ["Ba", "8c", 0.25, 0.25, 0.25], ["B", "6b", 0, 0.5, 0.5], ["N", "12e", 0.3297, 0, 0]], "relaxed_in": "r²SCAN", "starting_structure": "a measured one from the Crystallography Open Database"}, "ground_state": {"method": "r²SCAN", "program": "dft", "energy_above_hull_meV_per_atom": 0, "magnetic_order": "none"}, "notes_on_the_results": {"notes": ["The bands have a gap of 2.51 eV, against a gap of 2.58 eV without spin–orbit coupling.", "Within 0.3 eV of their top, the valence bands have maxima at H (one valley, shared by 2 bands), at H (one valley, shared by 2 bands, 0.11 eV lower), at H (one valley, 0.17 eV lower) and at H (one valley, 0.23 eV lower). Valleys with a barrier of under 15 meV between them count as one.", "The highest power factor is sought among the dopings of 10¹⁷ to 10²¹ per cm³ that give the coefficient the carriers' own sign, and leave the Fermi level within 0.5 eV of the gap. At 300, 600 and 900 K it is still rising at one of those limits."]}, "run_times": {"this_property": ["r²SCAN+SOC single point with band energies, 3 runs (14 atoms, 32 k-points): from 7 s (bands at 8 k-points) to 26 s (bands at 88 k-points) on 16 vCPUs, summing to 49 s.", "BoltzTraP2, band interpolation and Boltzmann transport (14 atoms, 9 bands, 72 irreducible k-points): 6 s on 4 vCPUs (AMD EPYC).", "BoltzTraP2, band interpolation and search for valleys (14 atoms, 9 bands, 72 irreducible k-points): 2 s on 4 vCPUs (AMD EPYC).", "Together these used 14 vCPU-minutes."]}}